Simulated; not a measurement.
{"formula": "Ru3ZnAl4", "space_group": "P4/mmm", "property": "relaxed structure and formation energy", "method": {"name": "r²SCAN", "program": "dft", "known_error": "On alloys and other crystals with few anions or none in our tests, it missed measured formation enthalpies by 0.05 eV per atom and volumes by 1.5% on average. Its competing phases and elements may have used any of our builds. Put on one zero, their energies agreed within 0.13 meV per atom in nine of ten, but about one magnetic run in fifty ended in another state."}, "notes": ["A learned potential took the relaxation's first steps, and DFT finished it. No distortion of lower symmetry was looked for, except any that an order of spins or orbitals brings, so the crystal may be unstable against one.", "The hull is built from a list of measured and predicted phases of these elements, in the same method. Most of those were relaxed by a learned potential and then loosely by DFT, which in a few left the potential's cell as it was.", "In our tests the cohesive energies of 22 transition metals missed by 0.4 eV per atom on average, and a compound carries its elements' errors in proportion.", "The states at the Fermi level are averaged over about 0.1 eV.", "A label such as Ru1 counts that element's sites, in the structure's order.", "The formation energy is relative to hcp Ru, hcp Zn and fcc Al.", "Our list of phases has no other structure of this formula, so none was compared."], "values": {"formation_energy_eV_per_atom": -0.626, "energy_above_hull_meV_per_atom": 54, "cohesive_energy_eV_per_atom": 4.97, "band_gap_eV": 0.0, "states_at_fermi_level_per_eV_per_atom": 0.28, "unenhanced_sommerfeld_coefficient_mJ_per_K2_per_mol_of_atoms": 0.67, "density_g_per_cm3": 7.32, "volume_Å3_per_atom": 13.51, "magnetic_order": "none", "dimensions_of_bonding": 3, "is_polar": false, "nearest_neighbours_Å": {"Ru–Al": 2.54, "Zn–Al": 2.66}, "neighbours": {"Ru1": "8 Al at 2.54 Å and 6 Ru (4 at 2.99 and 2 at 3.01 Å)", "Ru2": "8 Al at 2.66 Å, 4 Zn at 2.99 Å and 2 Ru at 3.01 Å", "Ru3": "8 Al at 2.54 Å, 4 Ru at 2.99 Å and 2 Zn at 3.01 Å", "Zn": "8 Al at 2.66 Å and 6 Ru (4 at 2.99 and 2 at 3.01 Å)", "Al": "6 Ru (4 at 2.54 and 2 at 2.66 Å), 2 Zn at 2.66 Å and 5 Al (1 at 2.81 and 4 at 2.99 Å)"}, "lowest_mixture_of_other_formulas": [{"formula": "Ru5ZnAl6", "space_group": "Immm", "share_of_atoms": 0.682, "formation_energy_eV_per_atom": -0.709, "structure_is_from": "Alexandria"}, {"formula": "RuAl2", "space_group": "Fddd", "share_of_atoms": 0.239, "formation_energy_eV_per_atom": -0.769, "structure_is_from": "the Materials Project"}, {"formula": "RuZn6", "space_group": "Fm-3m", "share_of_atoms": 0.08, "formation_energy_eV_per_atom": -0.162, "structure_is_from": "OQMD"}], "energy_above_that_mixture_meV_per_atom": 54}, "structure": {"cell": {"a": 4.234, "c": 6.028}, "sites": [["Ru", "1a", 0, 0, 0], ["Ru", "1b", 0, 0, 0.5], ["Ru", "1c", 0.5, 0.5, 0], ["Zn", "1d", 0.5, 0.5, 0.5], ["Al", "4i", 0, 0.5, 0.2334]], "relaxed_in": "r²SCAN", "before_relaxation": {"source": "a calculated one from the Alexandria database", "space_group": "P4/mmm", "cell": {"a": 4.268, "c": 6.079}, "sites": [["Ru", "1a", 0, 0, 0], ["Ru", "1b", 0, 0, 0.5], ["Ru", "1c", 0.5, 0.5, 0], ["Zn", "1d", 0.5, 0.5, 0.5], ["Al", "4i", 0, 0.5, 0.2337]]}}, "notes_on_the_results": {"notes": ["No lower state came from starting with parallel or opposed spins."]}, "run_times": {"relaxation_and_ground_state": ["The learned potential PET-MAD, first guess at the structure, which DFT may not use (8 atoms): 17 s on 4 vCPUs (AMD EPYC).", "r²SCAN single point, 11 runs: from 5 s (8 atoms, 294 k-points, light settings) to 23 s (16 atoms, 144 k-points, spin-polarised, light settings) on 4 vCPUs (AMD EPYC), summing to 1.9 min.", "r²SCAN single point, 2 runs (16 atoms, spin-polarised, light settings): 8 s (144 k-points) and 8 s (150 k-points) on 16 vCPUs (AMD EPYC).", "r²SCAN relaxation (8 atoms, 384 k-points, 5 steps): 10 s on 4 vCPUs (AMD EPYC).", "r²SCAN single point with band energies (8 atoms, 392 k-points, bands at 207 k-points): 10 s on 4 vCPUs (AMD EPYC).", "Together these used 14 vCPU-minutes."]}}